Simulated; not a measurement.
{"formula": "PbAlSbO6", "space_group": "P-31c", "property": "refractive index and optical absorption", "method": {"name": "r²SCAN by independent particles, moved to HSE06's gap, without excitons, local fields, phonons or spin–orbit coupling", "program": "dft", "known_error": "In our tests on 54 crystals with direct gaps over 1.2 eV, it missed the refractive index measured below the gap by 3% on average, while Abbe numbers were about a quarter too high, and absorption near the edge was often only half the measured."}, "notes": ["If p, d or f levels of Pb and Sb form a band edge, spin–orbit coupling mixes them, which can shrink the spread between polarisations.", "The onsets share the error of HSE06's gap. In our tests on 31 oxides and halides of Zn, Cd, Ga, In, Ge, Sn or Sb, HSE06's gap was nearly always narrower than the measured one, by 0.55 eV on average."], "caution": "Some of these results are doubtful; see the notes after them.", "structure": {"cell": {"a": 5.077, "c": 9.149}, "sites": [["Pb", "2b", 0, 0, 0], ["Al", "2c", "1/3", "2/3", 0.25], ["Sb", "2d", "2/3", "1/3", 0.25], ["O", "12i", 0.0111, 0.3634, 0.1358]], "relaxed_in": "r²SCAN", "starting_structure": "a calculated one from the Alexandria database"}, "values": {"refractive_index_at_long_wavelengths": 2.12, "electronic_permittivity": 4.5, "refractive_index_at_589_nm": 2.28, "refractive_index_at_589_nm_by_polarisation": {"across c": 2.24, "along c": 2.38}, "birefringence_at_long_wavelengths": 0.0, "birefringence_at_589_nm": 0.149, "abbe_number": null, "onset_of_direct_absorption_at_1_per_μm_eV": 2.06, "onset_above_band_gap_eV": 0.13, "onset_of_direct_absorption_at_10_per_μm_eV": 4.18, "direct_absorption_at_589_nm_per_μm": 1.3, "efficiency_of_an_ideal_solar_cell_0.5_μm_thick_by_direct_absorption_percent": 18.7}, "ground_state": {"method": "r²SCAN", "program": "dft", "energy_above_hull_meV_per_atom": 17, "magnetic_order": "none"}, "notes_on_the_results": {"notes": ["Every transition is moved up by 0.99 eV, which makes the least direct gap 2.01 eV, as in HSE06. The band gap in HSE06 is 1.93 eV, and without phonons nothing is absorbed between the two.", "The transition across r²SCAN's least direct gap, at Γ, is allowed: its Kane energy 2|p|²/m is 1.10 eV, as a mean over polarisations (0.00 across c and 3.3 along c).", "Some polarisation reaches 1 per μm at 2.01 eV, and at 2.49 eV all of them do, a spread of 0.47 eV. By axis, it is first reached at 2.49 eV across c and 2.01 eV along c.", "Up to 9 eV, the mean ε₂, smoothed by 0.1 eV, has peaks of 4.9 at 4.9 eV and 2.6 at 7.6 eV.", "Light of 589 nm lies above the direct gap, so the index there is the real part of a complex one, which we haven't tested and which can change fast with the wavelength. The mean index rises by 0.0799 from 656 to 486 nm, for an Abbe number of 16.1, which doesn't count, since the crystal absorbs at or near those wavelengths.", "Sunlight (AM1.5G) offers 16.1 mA/cm² above the band gap of 1.93 eV, of which a film 500 nm thick on a mirror, with no reflection at its front, absorbs 12.5 by direct transitions. With only the radiative loss of a perfect absorber with that gap, a film's efficiency would be 18.7%.", "The remaining notes are on the crystal's structure and ground state.", "At its size, the gap in r²SCAN is typically 20 to 40% too narrow, by our tests, and can be under half the real one."]}, "run_times": {"this_property": ["HSE06 single point with band energies (18 atoms, 75 k-points, bands at 5 k-points): 41 s on 16 vCPUs (Intel Xeon).", "r²SCAN single point with independent-particle optics (18 atoms, 196 k-points, 116 bands, k·p interpolation between the k-points): 65 s on 4 vCPUs (Intel Xeon).", "r²SCAN single point with independent-particle optics (18 atoms, 196 k-points, 1 k-point for the optics, 23 empty bands): 25 s on 4 vCPUs (Intel Xeon).", "Together these used 17 vCPU-minutes."]}}